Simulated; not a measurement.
{"property": "XPS core-level shifts at a defect", "host": "bixbyite Y₂O₃", "formula": "Y2O3", "space_group": "Ia-3", "defect": "Sb on a site of Y", "symbol": "Sb_Y(0)", "charge": 0, "series": ["Core-level shifts of Sb in bixbyite Y₂O₃", "Core-level shifts of the host's atoms around a guest on a site of Y in bixbyite Y₂O₃"], "method": "Every value is calculated by DFT, and not measured, in the plane-wave PAW program VASP 6.6.1. The cell has 160 sites, on a lattice from r²SCAN in our DFT code, with one mean-value k-point, a cutoff of 410 eV and the PAW files O, Sb_d_GW and Y_sv. The start is the lowest state of this charge in an earlier search of many sites, shapes and spins, in r²SCAN and HSE06. Its relaxation is in the meta-GGA r²SCAN, as a closed shell. That state's bonds, charges and core levels are used to choose at most three atoms, within 5.5 Å of the defect. On that structure, r²SCAN, the screened hybrid HSE06 and the GGA PBEsol give each one's binding energy as the difference of two total energies (ΔSCF), without and with a whole core hole. Its electron leaves the cell, the valence electrons relax, and the atoms and the other core electrons are held. The hole has no spin, and there is no spin–orbit coupling. Such an energy holds a constant of the PAW file, so only its shift is given, from a reference in the same supercell. Our own code aligns each cell with the perfect one by its far atoms' core levels, and takes out the potential of a charged defect's images, as Kumagai and Oba's point charges (Phys. Rev. B 89, 195205) in the crystal's calculated static permittivity. Bader charges are from critic2, with the smooth valence density summed in the whole density's basins, so they can differ from all-electron ones. The warm-ups start from neutral atoms' density, which in a charged cell draws a harmless warning from VASP's mixer (BRMIX).", "definitions": "A positive shift is to a higher binding energy. It's that between two peaks of one sample, with one Fermi level, in the limit of few defects. A defect that moves the Fermi level also moves all the peaks together, which isn't counted. A charged defect's own potential is counted, with no screening by free carriers or by a nearby defect of the other sign. The initial-state part is from the Kohn–Sham core level in the ground state, and the screening part is the rest, which is negative where the electrons screen the hole better than at the reference. The final state is the one that an SCF with a closed shell reached, and there are no satellites, widths or intensities. Few atoms lie beside a dilute defect, so a shift doesn't show that its peak could be seen. A small v is a vacancy.", "lab_check": "This method missed its lab check, whose mark was a mean miss of 25%. On 36 shifts of a host's atom with one or two known bonds changed, r²SCAN's mean miss was 0.63 eV, or 56% of the measured shifts' mean size (59% in HSE06 and 52% in PBEsol). Of the 34 that were measured at 0.3 eV or more, it gave 33 the right sign and 1 almost no shift, but it gave the smaller shift of Si–H in silicon the wrong sign. All are lines of O, C, Si, Ge or As, so no metal's line was checked, and none was measured at a lone defect in a bulk crystal. They are of the same bond at a surface, at an interface or in a film, where its strain, screening and charge differ. Our shift was too large in 13 of the 14 where our defect was charged (mostly O–H), and too small in 15 of the 22 where it was neutral. On 6 shifts between two forms of a guest, mostly in heavily doped or implanted samples, r²SCAN's mean miss was 2.55 eV (89%), with every sign right. Most of that miss is from two shifts in SiO₂ between forms of opposite charge, which it made about 2.5 times too large.", "known_error": "In our tests in r²SCAN, a cell about twice as large moved 35 shifts at 16 charged defects by a mean 0.02 eV (1.5% of their mean size) and at most 0.08, and 12 shifts at 6 neutral ones by a mean 0.04 eV (6%) and at most 0.15, at a deep defect in silicon. A cutoff of 600 eV with harder PAW files for the light elements moved 20 shifts by a mean 0.01 eV (0.7%). Like atoms' core levels in the perfect cells differ by up to 0.04 eV, and mostly by under 0.01, so a shift of under 0.1 eV means little. Searching 47 defects again, with three times the random moves, found a state that was over 0.1 eV lower at 5 of their 154 stable charges (3%), all in oxides.", "lines": [{"line": "Sb 3d", "atom": "Sb1", "which": "the defect's own Sb", "neighbours_in_r²SCAN": "6 O at 2.14 to 2.52 Å", "Bader_charge_in_r²SCAN_e": 1.92, "against": "the line of Sb_Y(+2) in the same crystal", "shift_eV": {"r²SCAN": -1.51, "HSE06": -1.46, "PBEsol": -1.35}, "agreement_between_methods": "The three methods agree on the sign. They span 0.16 eV, or 11% of their mean size.", "parts_in_r²SCAN_eV": {"initial_state": -1.49, "screening": -0.02}, "alignment_and_images_included_in_r²SCAN_eV": -0.46, "reference_sites_in_r²SCAN": [{"neighbours": "6 O at 2.03 Å", "Bader_charge_e": 2.96}]}, {"line": "O 1s", "atom": "O2", "which": "the O whose bonds the defect changes most, or one of several such, which is on or near a site of its own, 2.1 Å from the nearest part of the defect", "neighbours_in_r²SCAN": "1 Sb at 2.14 Å and 3 Y at 2.32 to 2.42 Å", "Bader_charge_in_r²SCAN_e": -1.42, "against": "the line of O in the perfect crystal", "shift_eV": {"r²SCAN": 0.36, "HSE06": 0.37, "PBEsol": 0.32}, "agreement_between_methods": "The three methods agree on the sign. They span 0.05 eV, or 14% of their mean size.", "parts_in_r²SCAN_eV": {"initial_state": 0.65, "screening": -0.29}, "alignment_and_images_included_in_r²SCAN_eV": 0.03, "reference_sites_in_r²SCAN": [{"neighbours": "4 Y at 2.25 to 2.33 Å", "Bader_charge_e": -1.47}]}, {"line": "O 1s", "atom": "O7", "which": "of the O at and around the defect, the one with the largest negative initial-state shift, which is on or near a site of its own, 2.5 Å from the nearest part of the defect", "neighbours_in_r²SCAN": "3 Y at 2.17 to 2.26 Å and 1 Sb at 2.52 Å", "Bader_charge_in_r²SCAN_e": -1.43, "against": "the line of O in the perfect crystal", "shift_eV": {"r²SCAN": -0.42, "HSE06": -0.43, "PBEsol": -0.36}, "agreement_between_methods": "The three methods agree on the sign. They span 0.07 eV, or 17% of their mean size.", "parts_in_r²SCAN_eV": {"initial_state": -0.2, "screening": -0.22}, "alignment_and_images_included_in_r²SCAN_eV": 0.03, "reference_sites_in_r²SCAN": [{"neighbours": "4 Y at 2.25 to 2.33 Å", "Bader_charge_e": -1.47}]}], "structure_in_r²SCAN": {"shape": "One Sb lies on a 6-fold site of Y, with 6 O at 2.14 to 2.52 Å. The site of Y that holds Sb is of kind 1 of 2, which has 6 O at 2.28 Å in the perfect crystal.", "largest_force_eV_per_Å": 0.02, "triplet_above_the_closed_shell_at_this_structure_and_k_point_eV": 3.18, "nearest_and_most_shifted_atoms": {"columns": "atom, x, y and z (Å from the defect's middle), Bader charge (e), and initial-state shift (eV; O 1s, Sb 3d and Y 3d) from its own site in the perfect crystal, or for one of the defect's own atoms from its reference", "rows": ["Sb1 0.000 0.000 0.000 +1.92 -1.49", "O2 -1.424 -1.320 0.893 -1.42 +0.65", "O3 -1.320 0.893 -1.425 -1.42 +0.65", "O4 0.894 -1.425 -1.321 -1.42 +0.65", "O5 1.460 -1.272 1.612 -1.43 -0.20", "O6 -1.272 1.613 1.459 -1.43 -0.20", "O7 1.614 1.459 -1.273 -1.43 -0.20", "Y8 0.005 2.619 -2.353 +2.20 +0.11", "Y9 -2.353 0.005 2.619 +2.20 +0.11", "Y10 2.619 -2.353 0.005 +2.20 +0.11", "Y11 -0.018 -2.717 2.289 +2.19 -0.12", "Y12 -2.717 2.289 -0.018 +2.19 -0.12", "Y13 2.289 -0.018 -2.718 +2.19 -0.12", "Y14 2.631 2.974 -0.045 +2.20 -0.08", "Y15 -0.045 2.631 2.974 +2.20 -0.08", "Y16 2.974 -0.045 2.631 +2.20 -0.08", "Y17 -0.058 -2.678 -3.026 +2.20 +0.15", "Y18 -2.679 -3.026 -0.058 +2.20 +0.15"]}, "references": {"Sb_Y(+2)": "One Sb lies on a 6-fold site of Y, with 6 O at 2.03 Å. The site of Y that holds Sb is of kind 1 of 2, which has 6 O at 2.28 Å in the perfect crystal."}, "primitive_cell_Å": ["5.3045 5.3045 5.3045", "5.3045 -5.3045 -5.3045", "-5.3045 5.3045 -5.3045"], "supercell_matrix": [[-1, 1, 0], [0, -1, 1], [1, 2, 1]], "nearest_image_Å": 15}, "run_times": ["r²SCAN relaxation in VASP, with core levels and a triplet's single point, 2 runs (160 atoms): 1,429 to 1,901 s each on 16 vCPUs (AMD EPYC, Intel Xeon).", "r²SCAN relaxation of the perfect cell in VASP, with core levels and Bader charges (160 atoms): 566 s on 16 vCPUs (AMD EPYC).", "r²SCAN single point in VASP, and its Bader charges in critic2, 3 runs (160 atoms): 554 to 779 s each on 16 vCPUs (AMD EPYC, Intel Xeon).", "r²SCAN single points without a core hole and with each, in VASP, from a semilocal warm-up, 3 runs (160 atoms): 794 to 2,688 s each on 16 vCPUs (AMD EPYC).", "HSE06 single point without a core hole, in VASP, from a semilocal warm-up, 3 runs (160 atoms): 3,286 to 4,531 s each on 16 vCPUs (AMD EPYC).", "HSE06 single point with a core hole, in VASP, from a semilocal warm-up, 5 runs (160 atoms): 3,990 to 4,915 s each on 16 vCPUs (AMD EPYC, Intel Xeon).", "PBEsol single points without a core hole and with each, in VASP, from a semilocal warm-up, 3 runs (160 atoms): 494 to 962 s each on 16 vCPUs (AMD EPYC).", "PBEsol single point without a core hole, in VASP, from a semilocal warm-up (160 atoms): 256 s on 16 vCPUs (AMD EPYC)."]}